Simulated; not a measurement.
{"formula": "Cs2LiIn3F12", "space_group": "R-3m", "property": "refractive index and optical absorption", "method": {"name": "r²SCAN by independent particles, moved to HSE06's gap, without excitons, local fields, phonons or spin–orbit coupling", "program": "dft", "known_error": "In our tests on 54 crystals with direct gaps over 1.2 eV, it missed the refractive index measured below the gap by 3% on average, while Abbe numbers were about a quarter too high, and absorption near the edge was often only half the measured."}, "notes": ["The onsets rest on HSE06's gap, which is too narrow in such halides, and leave out excitons, which lower a real edge and so take back part of that error. In our tests on five, that gap lay from 1.5 eV under the measured edge of absorption to 0.3 above it.", "The remaining notes are on the crystal's structure and ground state.", "The gap of a halide in r²SCAN is typically 25 to 35% too narrow, by our tests."], "structure": {"cell": {"a": 7.776, "c": 18.257}, "sites": [["Cs", "6c", 0, 0, 0.3608], ["Li", "3a", 0, 0, 0], ["In", "9d", 0.5, 0, 0.5], ["F", "18h", 0.1268, 0.8732, 0.9392], ["F", "18h", 0.1306, 0.8694, 0.1959]], "relaxed_in": "r²SCAN", "starting_structure": "a calculated one from the Open Quantum Materials Database"}, "values": {"refractive_index_at_long_wavelengths": 1.45, "electronic_permittivity": 2.11, "refractive_index_at_589_nm": 1.46, "refractive_index_at_589_nm_by_polarisation": {"across c": 1.45, "along c": 1.48}, "birefringence_at_long_wavelengths": 0.023, "birefringence_at_589_nm": 0.025, "abbe_number": 77, "onset_of_direct_absorption_at_1_per_μm_eV": 6.93, "onset_above_band_gap_eV": 0.38, "onset_of_direct_absorption_at_10_per_μm_eV": 7.64, "direct_absorption_at_589_nm_per_μm": 0, "efficiency_of_an_ideal_solar_cell_0.5_μm_thick_by_direct_absorption_percent": 0.0}, "ground_state": {"method": "r²SCAN", "program": "dft", "energy_above_hull_meV_per_atom": 27, "magnetic_order": "none"}, "notes_on_the_results": {"notes": ["Every transition is moved up by 1.35 eV, which makes the least direct gap 6.59 eV, as in HSE06. The band gap in HSE06 is 6.55 eV, and without phonons nothing is absorbed between the two.", "The transition across r²SCAN's least direct gap, at Γ, is forbidden or nearly so: its Kane energy 2|p|²/m is under 0.01 eV. The first transition at that point whose mean Kane energy is 1 eV or more lies 0.33 eV higher.", "Direct absorption that is under 1 per μm, but can still matter in a thick piece, begins at the least direct gap of 6.59 eV.", "Some polarisation reaches 1 per μm at 6.92 eV, and at 7.31 eV all of them do, a spread of 0.39 eV. By axis, it is first reached at 6.92 eV across c and 7.31 eV along c.", "Up to 14 eV, the mean ε₂, smoothed by 0.1 eV, has peaks of 1.1 at 9.3 eV, 1.1 at 10.7 eV, 1.3 at 11.8 eV and 1.3 at 12.5 eV."]}, "run_times": {"this_property": ["HSE06 single point with band energies (18 atoms, 16 k-points, bands at 3 k-points): 32 s on 16 vCPUs (Intel Xeon).", "r²SCAN single point with independent-particle optics (18 atoms, 4×4×4 k-mesh, 136 bands, k·p interpolation between the k-points): 37 s on 4 vCPUs (AMD EPYC).", "r²SCAN single point with independent-particle optics (18 atoms, 4×4×4 k-mesh, 1 k-point for the optics, 39 empty bands): 11 s on 4 vCPUs (AMD EPYC).", "Together these used 12 vCPU-minutes."]}}